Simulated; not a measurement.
{"formula": "K3Sn(HF2)F6", "space_group": "C2/c", "property": "band gap under pressure", "method": {"name": "r²SCAN, from cells of slightly less and more volume with the shape and atoms relaxed, at 0 K", "program": "dft", "known_error": "In our tests of r²SCAN on nine mostly stiff crystals without moments, the gap's dE/d ln V was on average 1.0 eV from the measured one and its dE/dP 7 meV per GPa, though a soft crystal's error per GPa can be many times that."}, "notes": ["The slopes leave out spin–orbit coupling, which can change them.", "The remaining notes are on the crystal's structure and ground state.", "The gap of a halide in r²SCAN is typically 25 to 35% too narrow, by our tests."], "caution": "Some of these results are doubtful; see the notes after them.", "structure": {"cell": {"a": 8.911, "b": 13.764, "c": 6.835, "beta": 86.55}, "sites": [["K", "4e", 0, 0.1502, 0.25], ["K", "8f", 0.2196, 0.3988, 0.2865], ["Sn", "4e", 0, 0.6798, 0.25], ["H", "4a", 0, 0, 0], ["F", "4e", 0, 0.5369, 0.25], ["F", "4e", 0, 0.8231, 0.25], ["F", "8f", 0.0365, 0.3179, 0.0335], ["F", "8f", 0.1249, 0.0149, 0.0046], ["F", "8f", 0.2181, 0.3168, 0.6794]], "relaxed_in": "r²SCAN", "starting_structure": "a measured one from the Crystallography Open Database"}, "values": {"gap_slope_with_pressure_meV_per_GPa": 60.6, "gap_slope_with_log_volume_eV": -1.51, "least_direct_gap_slope_with_log_volume_eV": -1.5, "hydrostatic_bulk_modulus_GPa": 25.0}, "ground_state": {"method": "r²SCAN", "program": "dft", "energy_above_hull_meV_per_atom": 0, "band_gap_eV": 6.34, "band_gap_with_spin_orbit_eV": 6.34, "magnetic_order": "none"}, "notes_on_the_results": {"notes": ["With 2% less and more volume (steps of 0.02 in ln V), and the shape and atoms relaxed, the pressure changes by +0.54 and −0.46 GPa, which is a bulk modulus of 25.0 GPa. Each 1% of volume changes a by 0.12%, b by 0.61% and c by 0.28%, and the angles too.", "The r²SCAN gap changes by +33 meV when squeezed and by −28 meV when stretched, so dE/d ln V is −1.51 eV and dE/dP is 60.6 meV per GPa.", "The gap stays direct, so the least direct gap has nearly the same slope.", "Its elastic constants didn't settle whether the structure is mechanically stable, and these results are for it with its symmetry kept."]}, "run_times": {"this_property": ["r²SCAN relaxation in a fixed cell, 9 runs (26 atoms, 96 k-points): from 16 s (2 steps) to 30 s (6 steps) on 16 vCPUs (AMD EPYC), summing to 3.7 min.", "r²SCAN single point with band energies, 3 runs (26 atoms, 24 k-points, bands at 49 k-points): 10 to 12 s each on 16 vCPUs (AMD EPYC), summing to 33 s.", "Together these used 68 vCPU-minutes."]}}